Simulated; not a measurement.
{"formula": "AcPuPO2", "space_group": "Cmcm", "property": "relaxed structure and formation energy", "method": {"name": "r²SCAN", "program": "dft", "known_error": "On compounds of Pa to Cm in our tests, with or without rVV10, it missed over 50 measured formation enthalpies by 0.07 to 0.08 eV per atom and 147 volumes by 2.2% on average."}, "notes": ["A learned potential took the relaxation's first steps, and DFT finished it. No distortion of lower symmetry was looked for, except any that an order of spins or orbitals brings, so the crystal may be unstable against one.", "The values with spin–orbit coupling rest on a further run, with no atom moved and the spins started along c. All the others leave it out. With Pa to Cm we haven't tested the coupling's effect on the formation energy against measurement, and it can differ much between functionals and between programs.", "The hull is built from a list of measured and predicted phases of these elements, in the same method. Most of those were relaxed by a learned potential and then loosely by DFT, which in a few left the potential's cell as it was.", "In our tests the cohesive energies of Th to Cm missed by up to 1 eV per atom.", "The density takes Pu's mass number as 244.", "Our list of phases has no other structure of this formula, so none was compared.", "A partly filled 5f shell has several states in r²SCAN, and a calculation can end in one that is up to 0.1 eV per atom above the lowest, with another gap and another ranking of the magnetic orders.", "The moments on plutonium are the spins alone, without the orbital moment, which opposes the spin and is usually as large or larger. The real moments on plutonium, and their order, may be quite different, or they may vanish.", "Actinium and plutonium have no stable isotopes, so this crystal is radioactive.", "Its gap is called direct or indirect in the zone of the magnetic cell, which is twice as large as the crystal's primitive cell and folds its bands. r²SCAN puts the filled 5f levels of plutonium too high and the empty ones too low, so the real gap may be much wider than r²SCAN's, as it was by 1.5 to 2 eV in our tests of three dioxides.", "Its two gaps alone don't show whether spin–orbit coupling has inverted the bands.", "With spin–orbit coupling a gap in r²SCAN is usually too narrow, unless the bands are inverted, so it needn't be nearer the real one than the gap without.", "r²SCAN can choose the wrong magnetic order, or give one to a crystal that really has none."], "structure": {"cell": {"a": 4.049, "b": 12.373, "c": 7.735}, "sites": [["Ac", "4c", 0, 0.2696, 0.25], ["Pu", "4a", 0, 0, 0], ["P", "4c", 0, 0.5403, 0.25], ["O", "8f", 0, 0.1657, 0.5566]], "relaxed_in": "r²SCAN", "before_relaxation": {"source": "a calculated one from the Alexandria database", "space_group": "Cmcm", "cell": {"a": 4.035, "b": 12.375, "c": 7.668}, "sites": [["Ac", "4c", 0, 0.2689, 0.25], ["Pu", "4a", 0, 0, 0], ["P", "4c", 0, 0.5378, 0.25], ["O", "8f", 0, 0.1654, 0.5557]]}}, "values": {"formation_energy_eV_per_atom": -2.835, "energy_above_hull_meV_per_atom": 23, "cohesive_energy_eV_per_atom": 6.0, "band_gap_eV": 0.43, "gap_is_direct": true, "least_direct_gap_eV": 0.43, "density_g_per_cm3": 9.15, "volume_Å3_per_atom": 19.38, "magnetic_order": "antiferromagnetic", "kind_of_order_is_decided_in_this_method": true, "net_moment_μB_per_formula_unit": 0.0, "formation_energy_with_spin_orbit_eV_per_atom": -2.863, "band_gap_with_spin_orbit_eV": 0.2, "dimensions_of_bonding": 3, "is_polar": false, "nearest_neighbours_Å": {"Pu–O": 2.1, "Ac–O": 2.64, "Pu–P": 2.84}, "neighbours": {"Ac": "6 O (4 at 2.64 and 2 at 2.70 Å) and 3 P (1 at 3.35 and 2 at 3.49 Å)", "Pu": "2 O at 2.10 Å (180° apart) and 4 P at 2.84 Å [PuO₂P₄ octahedron]", "P": "4 Pu at 2.84 Å and 3 Ac (1 at 3.35 and 2 at 3.49 Å)", "O": "1 Pu at 2.10 Å and 3 Ac (2 at 2.64 and 1 at 2.70 Å)"}, "shortest_distances_of_other_pairs_Å": {"Ac–Pu": 3.86, "Pu–Pu": 3.87}, "lowest_mixture_of_other_formulas": [{"formula": "Pu5O9", "space_group": "P-1", "share_of_atoms": 0.56, "formation_energy_eV_per_atom": -3.558, "structure_is_by_analogy": true}, {"formula": "AcP", "space_group": "Fm-3m", "share_of_atoms": 0.38, "formation_energy_eV_per_atom": -1.75, "structure_is_by_analogy": true}, {"formula": "AcPO4", "space_group": "P2_1/c", "share_of_atoms": 0.06, "formation_energy_eV_per_atom": -3.333, "structure_is_by_analogy": true}], "energy_above_that_mixture_meV_per_atom": 23}, "notes_on_the_results": {"notes": ["Through its 3 P and 6 O, Ac shares faces with 2 Ac and 2 Pu, edges with 4 Ac and 4 Pu, and corners with 4 Ac and 4 Pu. Through its 4 P and 2 O, Pu shares faces with 2 Ac, edges with 4 Ac and 4 Pu, and corners with 4 Ac and 4 Pu (Pu–P–Pu 160°).", "The formation energy is relative to fcc Ac, distorted δ-Pu (not its usual form, antiferromagnetic in r²SCAN, unlike the real metal), black P (measured enthalpies usually start from red P or else from white P, which lies higher) and O₂ molecules."]}, "run_times": {"relaxation_and_ground_state": ["The learned potential PET-OMat, first guess at the structure, which DFT may not use (10 atoms): 6 s on 4 vCPUs (AMD EPYC).", "r²SCAN single point, 3 runs (10 atoms, spin-polarised): from 66 s (48 k-points) to 1.9 min (192 k-points, light settings) on 4 vCPUs (Intel Xeon), summing to 4.8 min.", "r²SCAN single point, 11 runs (spin-polarised): from 25 s (10 atoms, 162 k-points, light settings) to 91 s (10 atoms, 480 k-points) on 16 vCPUs (Intel Xeon), summing to 9.6 min.", "r²SCAN relaxation, 2 runs (spin-polarised, 7 steps): 2.5 min (10 atoms, 96 k-points) and 2.8 min (20 atoms, 48 k-points) on 16 vCPUs (Intel Xeon).", "r²SCAN single point with band energies, 3 runs (20 atoms, spin-polarised): from 43 s (36 k-points, bands at 13 k-points) to 2.0 min (120 k-points, bands at 116 k-points) on 16 vCPUs (Intel Xeon), summing to 4.3 min.", "r²SCAN+SOC single point with band energies, 2 runs (20 atoms, 36 k-points): 9.4 min (bands at 13 k-points) and 28 min (with a search for the band edges over many further k-points) on 16 vCPUs (Intel Xeon).", "Together these used 15 vCPU-hours."]}}